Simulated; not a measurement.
{"formula": "Mn2IBr2F", "space_group": "P3m1", "property": "relaxed structure and formation energy", "method": {"name": "r²SCAN+U+rVV10 (U = 1.7 eV on Mn)", "program": "dft", "known_error": "On oxides and halides with a U in our tests, it missed measured formation enthalpies by 0.03 eV per atom and volumes by 2% on average. Its competing phases and elements may have used any of our builds. Put on one zero, their energies agreed within 0.13 meV per atom in nine of ten, but about one magnetic run in fifty ended in another state."}, "notes": ["A learned potential took the relaxation's first steps, and DFT finished it. No distortion of lower symmetry was looked for, except any that an order of spins or orbitals brings, so the crystal may be unstable against one.", "The values with spin–orbit coupling rest on a further run, with no atom moved and the spins started along c. All the others leave it out.", "The hull is built from a list of measured and predicted phases of these elements, in the same method. Most of those were relaxed by a learned potential and then loosely by DFT, which in a few left the potential's cell as it was.", "The energies of the metals with a U, and of O₂, F₂ and Cl₂, each have a shift that is fitted to measured formation enthalpies.", "In our tests on fluorides of Cr and Co, the method favoured the metal's higher valence by about 0.2 eV per metal atom, which bears on the energy above the hull.", "A label such as Mn1 counts that element's sites, in the structure's order.", "Our list of phases has no other structure of this formula, so none was compared.", "In our tests on five chlorides and bromides, the gap in r²SCAN with a U was up to 1.5 eV too narrow. We have tested no fluoride, whose gap may be several eV too narrow.", "With spin–orbit coupling a gap in r²SCAN+U+rVV10 is usually too narrow, so it needn't be nearer the real one than the gap without.", "r²SCAN+U+rVV10 can choose the wrong magnetic order, or give one to a crystal that really has none."], "caution": "Some of these results are doubtful; see the notes after them.", "structure": {"cell": {"a": 3.832, "c": 11.222}, "sites": [["Mn", "1a", 0, 0, 0], ["Mn", "1b", "1/3", "2/3", 0.4076], ["I", "1c", "2/3", "1/3", 0.5644], ["Br", "1a", 0, 0, 0.2691], ["Br", "1b", "1/3", "2/3", 0.8607], ["F", "1c", "2/3", "1/3", 0.058]], "relaxed_in": "r²SCAN+U+rVV10 (U = 1.7 eV on Mn)", "before_relaxation": {"source": "a calculated one, made by putting other elements into a structure from the Materials Project or the Crystallography Open Database and relaxing it with the learned potential PET-OMat", "space_group": "Cm", "cell": {"a": 6.653, "b": 3.858, "c": 12.198, "beta": 91.49}, "sites": [["Mn", "2a", 0, 0, 0], ["Mn", "2a", 0.355, 0, 0.4091], ["I", "2a", 0.6598, 0, 0.8552], ["Br", "2a", 0.0266, 0, 0.5383], ["Br", "2a", 0.3391, 0, 0.1253], ["F", "2a", 0.6821, 0, 0.3499]]}}, "values": {"formation_energy_eV_per_atom": -1.464, "energy_above_hull_meV_per_atom": 113, "band_gap_eV": 2.19, "gap_is_direct": false, "least_direct_gap_eV": 2.86, "density_g_per_cm3": 4.84, "volume_Å3_per_atom": 23.79, "magnetic_order": "ferrimagnetic", "kind_of_order_is_decided_in_this_method": false, "net_moment_μB_per_formula_unit": 0.0, "formation_energy_with_spin_orbit_eV_per_atom": -1.457, "band_gap_with_spin_orbit_eV": 1.84, "dimensions_of_bonding": 2, "is_polar": true, "nearest_neighbours_Å": {"Mn–F": 2.31, "Mn–Br": 2.7, "Mn–I": 2.83}, "neighbours": {"Mn1": "3 F at 2.31 Å and 4 Br (3 at 2.71 and 1 at 3.02 Å)", "Mn2": "3 Br at 2.70 Å and 3 I at 2.83 Å [MnBr₃I₃ octahedron, angles 85 to 92°]", "I": "3 Mn at 2.83 Å", "Br1": "4 Mn (3 at 2.70 and 1 at 3.02 Å)", "Br2": "3 Mn at 2.71 Å", "F": "3 Mn at 2.31 Å"}, "shortest_distances_of_other_pairs_Å": {"Mn–Mn": 3.83}, "lowest_mixture_of_other_formulas": [{"formula": "MnBr2", "space_group": "P-3m1", "share_of_atoms": 0.5, "formation_energy_eV_per_atom": -1.259, "structure_is_from": "the Materials Project"}, {"formula": "MnF2", "space_group": "Pbcn", "share_of_atoms": 0.25, "formation_energy_eV_per_atom": -2.944, "structure_is_from": "the Materials Project"}, {"formula": "MnI2", "space_group": "P-3m1", "share_of_atoms": 0.25, "formation_energy_eV_per_atom": -0.848, "structure_is_from": "the Materials Project"}], "energy_above_that_mixture_meV_per_atom": 113}, "notes_on_the_results": {"notes": ["The crystal's relaxation began in space group Cm with 6 atoms in the primitive cell, and ended within 0.03 Å of the higher symmetry of space group P3m1.", "Through its 4 Br and 3 F, Mn1 shares edges with 6 Mn, and corners with 3 Mn. Through its 3 I and 3 Br, Mn2 shares edges with 6 Mn, and corners with 3 Mn (Mn–Br–Mn 125°).", "The strongest bonds, judged by their lengths, form layers, and the shortest contact between those is I–Br at 3.99 Å.", "The formation energy is relative to Mn's fitted energy, solid I₂, solid Br₂ and F₂'s fitted energy.", "The MnF₂ in the mixture lies 3 meV per atom below its usual form, which is in space group P4_2/mnm (COD 9007535).", "The magnetic order is undecided, since the lowest states are too close to rank with confidence.", "In rougher runs, whose k-points may differ, another magnetic order lies only 0.7 meV per Mn above the one that is given, and has a gap in r²SCAN+U+rVV10 that is about 0.6 eV wider.", "Occupations of the d shells' natural orbitals, out of 1 for each spin, with U = 1.7 eV on Mn: Mn2, majority 1.00 × 5 and minority 0.12 × 2, 0.02 × 3; Mn1, majority 1.00 × 5 and minority 0.07 × 2, 0.03, 0.02 × 2.", "The band gap runs from the top of the valence bands at A in the spin of the positive moments to the bottom of the conduction bands at M in the other. The least direct gap within one spin lies at M."]}, "run_times": {"relaxation_and_ground_state": ["r²SCAN+U+rVV10 single point, 11 runs (spin-polarised): from 14 s (6 atoms, 60 k-points, light settings) to 35 s (6 atoms, 200 k-points, light settings) on 4 vCPUs (Intel Xeon), summing to 4.1 min.", "r²SCAN+U+rVV10 single point, 9 runs (spin-polarised, light settings): from 4 s (12 atoms, 30 k-points) to 18 s (12 atoms, 100 k-points) on 16 vCPUs, summing to 79 s.", "r²SCAN+U+rVV10 relaxation, 10 runs (spin-polarised): from 8 s (6 atoms, 60 k-points, 2 steps) to 86 s (12 atoms, 150 k-points, 2 steps) on 16 vCPUs, summing to 3.5 min.", "r²SCAN+U+rVV10 single point with band energies, 2 runs (6 atoms, 300 k-points, spin-polarised): 9 s (bands at 27 k-points) and 15 s (bands at 128 k-points) on 16 vCPUs (AMD EPYC).", "r²SCAN+U+rVV10 single point with band energies (6 atoms, 42 k-points, bands at 9 k-points, spin-polarised): 7 s on 4 vCPUs (AMD EPYC).", "r²SCAN+U+rVV10+SOC single point with band energies (6 atoms, 42 k-points, bands at 9 k-points): 15 s on 4 vCPUs (AMD EPYC).", "r²SCAN+U+rVV10+SOC single point with band energies (6 atoms, 42 k-points, with a search for the band edges over many further k-points): 75 s on 16 vCPUs (Intel Xeon).", "Together these used 2.0 vCPU-hours."]}}